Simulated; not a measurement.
{"material": "amorphous SiO₂/largely crystalline HfO₂ with an oxide layer of Ge", "family": "dipole layers between amorphous silica and largely crystalline hafnia", "design": {"dopant": "Ge", "codopant": null, "share": 50}, "added_cations_1e14_per_cm2": {"Ge": 7.26}, "method": "Learned potentials made this structure. NEP89 quenched the two films, and PET-MAD relaxed them, and then, with every mass set to 25 u, melted the middle of the stack at 5000 K, held it at 3200 K for 4.5 ps, cooled it to 1400 K in 9 ps and then to 100 K, and relaxed it. r²SCAN at 500 eV (PAW, Γ point, dipole correction) then relaxed it for up to 12 steps, towards 0.12 eV/Å. Atoms tagged 0 stayed where the potentials put them, and those tagged 2 moved as one body. The undoped stacks' and crystalline oxides' values were calculated beforehand in the DFT code, with the same PAW files. A threshold shift is the vacuum step of a blank, which is the same stack with a layer of HfO₂, less this stack's.", "check_against_measurements": "This method missed its check: for six elements, differences between mean shifts were 0.32 V off, where 0.25 was allowed and predicting no change gives 0.44. That supports a large change's direction, and not its size. The other quantities are unchecked. No measured shift was compared for Ge.", "limits": "There is no silicon channel, gate metal or fixed charge, and the layer was put at the interface by hand. The potentials have no explicit long-range electrostatics. PET-MAD's energies favour large dipoles more than r²SCAN's do, so it probably exaggerates differences between layers. The slab's free faces can set its gap. The melt's height is fixed by an assumed volume for each oxide, which the added thickness mostly repeats.", "note": "This is one small glass. Its step scatters from glass to glass by 0.6 to 1.2 V, depending on the layer, so only the mean of many is a prediction. A state's shares are as the DFT code divides it among the atoms, and another division would give other shares.", "zero_of_the_shifts": "The blank only adds HfO₂ to HfO₂, which should shift nothing, yet its vacuum step lies 0.26 ± 0.05 V from that of the stack with no layer, for an unknown cause. So the zero of these shifts is unsure by about that much, and those from the blank were mostly more negative than the measured ones.", "threshold_shift_of_all_cells_V": {"mean": 0.011, "standard_error": 0.078, "cells": 122, "mean_from_the_stack_with_no_layer": 0.277}, "r2SCAN": {"vacuum_step_hafnia_less_silica_eV": -1.433, "slab_gap_eV": 4.083, "highest_filled_state_shares": {"Si": 0.0, "O": 0.93, "Hf": 0.07, "Ge": 0.0}, "lowest_empty_state_shares": {"Si": 0.02, "O": 0.53, "Hf": 0.26, "Ge": 0.19}, "threshold_shift_V": -0.172, "largest_force_left_eV_per_angstrom": 0.499, "dopants": {"Ge": {"effective_coordination_number": 4.05, "oxygen_bond_angstrom": 1.768, "share_of_its_oxygens_on_Si": 0.34, "share_of_its_oxygens_on_Hf": 0.52}}, "Si_O_Si_bridges": 43, "oxygens_on_one_Si": 10, "O_O_bonds": 0}, "structure_from_the_learned_potentials": {"cell_angstrom": [10.5, 10.5, 29.0], "elements": "Si Si O O Si O O Si O Si Si Si O O O O Si Si O O O O Si O O O O O Si O Si O O O O O Si O Si O Si O O O O O O O O O Si O Si Si Si Si O Si O O O O O Si Si O O O O O O Si O Hf O Hf O O O O O O O O O Hf O Hf Hf O O O O O O Hf Hf O Hf Hf O O O O O O Hf Hf O Hf Hf Hf O O Hf O Hf O O Hf O Hf O O Hf Hf O Hf O O O O O O Hf O O O O Hf O Hf O O O Ge Ge Ge O O O O O O O O O O Ge O O O Ge Ge Ge O O Ge", "tags": "011000010001101000101101010110100101011010111000000101110001111011010101222121111121211212211212111121122221112122212222222212112221112211221111111111111111111111111111", "positions_angstrom": [[4.136, 7.156, 6.291], [8.333, 0.294, 10.227], [8.485, 3.129, 11.403], [8.192, 3.64, 8.609], [0.783, 10.255, 5.943], [3.46, 0.611, 8.975], [5.888, 6.121, 8.509], [3.898, 6.447, 11.572], [10.328, 5.417, 7.888], [1.398, 2.364, 6.436], [1.23, 7.497, 5.862], [6.699, 6.613, 12.79], [8.091, 9.232, 10.467], [1.045, 3.868, 6.012], [2.507, 3.016, 9.694], [9.166, 0.664, 8.808], [3.33, 0.616, 7.367], [4.938, 7.411, 8.906], [5.134, 6.288, 12.567], [4.761, 0.127, 6.828], [6.132, 1.901, 12.719], [9.897, 7.419, 11.686], [5.347, 4.935, 7.487], [4.3, 0.936, 11.255], [4.253, 4.158, 8.396], [6.875, 7.82, 13.815], [7.31, 9.97, 7.044], [1.13, 6.416, 9.97], [8.648, 7.74, 10.649], [4.71, 5.647, 6.172], [9.038, 3.775, 10.004], [0.608, 2.029, 7.817], [0.932, 1.259, 5.307], [1.424, 0.862, 10.3], [3.703, 7.352, 7.85], [3.536, 5.036, 10.885], [5.804, 9.42, 7.112], [5.234, 3.12, 10.498], [0.1, 6.029, 11.193], [8.168, 1.87, 6.662], [1.147, 2.196, 9.392], [9.794, 10.191, 6.539], [9.245, 0.715, 11.497], [6.865, 1.026, 10.272], [2.639, 6.942, 12.483], [0.265, 6.257, 5.418], [1.03, 7.616, 7.491], [5.348, 8.243, 6.044], [2.071, 10.156, 6.961], [5.714, 8.797, 8.616], [7.937, 3.423, 7.036], [10.469, 3.054, 10.0], [8.584, 0.428, 7.286], [2.977, 0.356, 10.512], [3.889, 3.814, 9.908], [3.277, 9.921, 13.151], [6.418, 3.913, 6.859], [10.377, 4.962, 6.325], [2.784, 7.264, 5.434], [4.337, 7.465, 10.392], [2.795, 9.632, 11.599], [9.35, 5.284, 10.451], [2.879, 1.037, 13.499], [0.256, 6.779, 8.656], [5.704, 1.733, 11.189], [7.387, 6.925, 11.324], [2.973, 2.084, 6.738], [9.369, 7.517, 9.16], [0.846, 8.879, 5.092], [0.72, 5.079, 12.327], [8.918, 4.305, 6.081], [9.339, 2.084, 12.348], [3.547, 0.44, 23.844], [10.166, 7.438, 22.381], [6.033, 2.188, 22.081], [8.679, 5.854, 19.678], [6.03, 5.688, 22.088], [4.736, 7.408, 20.233], [8.539, 4.844, 15.831], [9.487, 4.043, 20.102], [4.798, 9.254, 18.292], [9.999, 0.463, 20.367], [0.781, 9.186, 22.088], [5.715, 0.166, 15.882], [0.779, 5.689, 22.094], [0.685, 0.287, 17.555], [6.414, 8.156, 16.373], [2.254, 2.189, 23.473], [3.552, 5.66, 16.205], [8.795, 3.937, 23.849], [8.756, 2.194, 21.885], [3.02, 10.422, 16.553], [7.472, 0.464, 19.644], [3.509, 2.195, 21.889], [4.789, 1.737, 18.116], [10.166, 3.938, 22.378], [3.57, 2.164, 19.724], [0.644, 0.948, 15.563], [0.714, 7.733, 18.463], [5.777, 3.964, 18.034], [6.031, 9.187, 22.086], [4.22, 0.407, 20.321], [9.807, 1.565, 18.011], [3.507, 9.186, 21.892], [3.544, 3.938, 23.847], [8.753, 5.687, 21.892], [2.252, 5.687, 23.478], [3.459, 9.054, 19.851], [6.927, 5.554, 18.645], [8.659, 9.469, 19.82], [2.252, 9.186, 23.476], [8.74, 2.066, 19.57], [8.795, 0.441, 23.839], [8.794, 7.438, 23.851], [7.501, 9.186, 23.474], [9.99, 7.432, 20.233], [10.169, 0.438, 22.372], [6.354, 3.937, 23.899], [3.504, 5.687, 21.891], [7.503, 2.189, 23.469], [3.544, 7.437, 23.846], [4.919, 0.439, 22.374], [6.356, 0.44, 23.899], [1.104, 3.936, 23.905], [3.375, 5.731, 19.772], [7.501, 5.687, 23.476], [2.824, 4.92, 14.506], [6.029, 7.482, 18.168], [1.106, 0.439, 23.899], [1.104, 7.44, 23.908], [6.353, 7.438, 23.901], [2.003, 1.799, 18.438], [1.816, 9.608, 18.925], [2.136, 4.077, 19.568], [4.916, 3.938, 22.374], [8.755, 9.184, 21.891], [4.748, 3.881, 19.98], [9.735, 6.314, 17.971], [0.781, 2.19, 22.086], [4.916, 7.436, 22.375], [5.671, 5.015, 16.11], [10.339, 5.434, 16.269], [7.406, 10.306, 14.199], [2.19, 7.294, 19.825], [6.58, 2.786, 15.278], [7.036, 4.495, 15.047], [1.728, 5.864, 13.541], [2.488, 8.901, 15.731], [4.485, 6.045, 18.119], [7.227, 5.205, 13.465], [1.795, 6.077, 17.348], [3.472, 3.832, 17.238], [3.624, 7.609, 15.789], [0.602, 3.678, 16.741], [7.305, 2.973, 18.482], [0.449, 2.159, 12.806], [8.672, 2.125, 13.8], [0.566, 6.419, 14.71], [6.197, 9.137, 14.828], [1.01, 8.706, 16.602], [9.837, 9.293, 18.209], [4.688, 9.434, 13.724], [1.251, 1.245, 14.032], [1.852, 3.514, 17.885], [4.67, 0.215, 17.222], [2.058, 9.266, 14.072], [7.498, 7.826, 19.443], [7.061, 1.509, 14.154]]}, "structure_after_r2SCAN": {"cell_angstrom": [10.5, 10.5, 29.0], "elements": "Si Si O O Si O O Si O Si Si Si O O O O Si Si O O O O Si O O O O O Si O Si O O O O O Si O Si O Si O O O O O O O O O Si O Si Si Si Si O Si O O O O O Si Si O O O O O O Si O Hf O Hf O O O O O O O O O Hf O Hf Hf O O O O O O Hf Hf O Hf Hf O O O O O O Hf Hf O Hf Hf Hf O O Hf O Hf O O Hf O Hf O O Hf Hf O Hf O O O O O O Hf O O O O Hf O Hf O O O Ge Ge Ge O O O O O O O O O O Ge O O O Ge Ge Ge O O Ge", "tags": "011000010001101000101101010110100101011010111000000101110001111011010101222121111121211212211212111121122221112122212222222212112221112211221111111111111111111111111111", "positions_angstrom": [[4.136, 7.156, 6.291], [8.292, 0.332, 10.216], [8.446, 3.097, 11.389], [8.192, 3.64, 8.609], [0.783, 10.255, 5.943], [3.46, 0.611, 8.975], [5.888, 6.121, 8.509], [3.804, 6.51, 11.52], [10.328, 5.417, 7.888], [1.398, 2.364, 6.436], [1.23, 7.497, 5.862], [6.622, 6.683, 12.565], [8.004, 9.27, 10.345], [1.045, 3.868, 6.012], [2.466, 3.033, 9.67], [9.166, 0.664, 8.808], [3.33, 0.616, 7.367], [4.938, 7.411, 8.906], [5.038, 6.367, 12.526], [4.761, 0.127, 6.828], [6.026, 1.95, 12.754], [9.722, 7.48, 11.636], [5.347, 4.935, 7.487], [4.327, 0.718, 11.294], [4.253, 4.158, 8.396], [6.853, 7.884, 13.588], [7.31, 9.97, 7.044], [1.041, 6.429, 10.021], [8.553, 7.787, 10.514], [4.71, 5.647, 6.172], [8.994, 3.78, 10.021], [0.608, 2.029, 7.817], [0.932, 1.259, 5.307], [1.374, 0.886, 10.241], [3.703, 7.352, 7.85], [3.479, 5.083, 10.847], [5.804, 9.42, 7.112], [5.077, 3.042, 10.535], [-0.05, 6.083, 11.21], [8.168, 1.87, 6.662], [1.096, 2.24, 9.383], [9.794, 10.191, 6.539], [9.156, 0.694, 11.521], [6.826, 1.076, 10.27], [2.553, 7.076, 12.382], [0.265, 6.257, 5.418], [1.03, 7.616, 7.491], [5.348, 8.243, 6.044], [2.071, 10.156, 6.961], [5.714, 8.797, 8.616], [7.937, 3.423, 7.036], [10.456, 3.14, 9.977], [8.584, 0.428, 7.286], [2.903, 0.342, 10.446], [3.827, 3.837, 9.9], [3.42, 10.397, 12.895], [6.418, 3.913, 6.859], [10.377, 4.962, 6.325], [2.784, 7.264, 5.434], [4.285, 7.52, 10.36], [2.668, 9.684, 11.561], [9.24, 5.3, 10.467], [3.004, 1.508, 13.208], [0.256, 6.779, 8.656], [5.663, 1.712, 11.23], [7.228, 6.98, 11.075], [2.973, 2.084, 6.738], [9.345, 7.526, 9.083], [0.846, 8.879, 5.092], [0.57, 5.229, 12.42], [8.918, 4.305, 6.081], [9.263, 2.059, 12.391], [3.486, 1.21, 23.552], [10.106, 8.208, 22.089], [5.972, 2.958, 21.789], [8.651, 6.598, 19.434], [5.97, 6.457, 21.796], [4.722, 8.166, 19.906], [8.321, 5.354, 15.672], [9.493, 4.795, 19.83], [4.892, 10.006, 18.036], [9.99, 1.201, 20.048], [0.721, 9.956, 21.796], [5.922, 0.727, 15.623], [0.718, 6.459, 21.802], [0.58, 1.073, 17.422], [6.29, 8.569, 16.119], [2.193, 2.959, 23.181], [3.58, 6.148, 16.023], [8.734, 4.707, 23.557], [8.695, 2.963, 21.593], [3.23, 11.013, 16.229], [7.421, 1.2, 19.395], [3.448, 2.965, 21.597], [4.798, 2.448, 17.814], [10.106, 4.708, 22.086], [3.517, 2.942, 19.408], [0.801, 1.529, 15.481], [0.7, 8.479, 18.288], [5.734, 4.66, 17.852], [5.971, 9.957, 21.794], [4.184, 1.19, 20.03], [9.65, 2.318, 17.712], [3.446, 9.956, 21.6], [3.484, 4.707, 23.555], [8.692, 6.457, 21.6], [2.192, 6.457, 23.186], [3.47, 9.844, 19.559], [6.932, 6.262, 18.41], [8.608, 10.217, 19.548], [2.192, 9.956, 23.184], [8.688, 2.816, 19.329], [8.735, 1.21, 23.547], [8.733, 8.208, 23.559], [7.441, 9.956, 23.182], [9.963, 8.188, 19.975], [10.109, 1.208, 22.08], [6.293, 4.706, 23.607], [3.443, 6.457, 21.599], [7.443, 2.959, 23.177], [3.483, 8.207, 23.554], [4.859, 1.208, 22.082], [6.296, 1.21, 23.607], [1.043, 4.706, 23.613], [3.262, 6.456, 19.407], [7.441, 6.456, 23.184], [2.711, 5.221, 14.498], [5.981, 8.153, 18.034], [1.046, 1.209, 23.607], [1.043, 8.21, 23.616], [6.293, 8.208, 23.609], [1.869, 2.588, 18.243], [1.8, 10.368, 18.682], [2.078, 4.742, 19.547], [4.855, 4.707, 22.082], [8.695, 9.954, 21.599], [4.716, 4.642, 19.746], [9.723, 7.044, 17.727], [0.721, 2.96, 21.794], [4.856, 8.206, 22.083], [5.56, 5.43, 15.825], [10.053, 6.025, 16.072], [7.433, 10.421, 13.95], [2.199, 8.101, 19.619], [6.528, 3.123, 15.16], [6.924, 4.762, 14.825], [1.616, 6.121, 13.515], [2.548, 9.502, 15.586], [4.536, 6.703, 17.849], [7.215, 5.296, 13.196], [1.916, 6.506, 17.53], [3.417, 4.468, 17.271], [3.467, 8.045, 15.51], [0.455, 4.402, 16.644], [7.264, 3.705, 18.308], [0.383, 2.15, 12.707], [8.593, 2.208, 13.835], [0.533, 6.917, 14.621], [6.245, 9.275, 14.495], [1.083, 9.271, 16.438], [9.793, 9.995, 17.945], [4.663, 9.695, 13.637], [1.388, 1.38, 13.898], [1.698, 4.397, 17.816], [4.817, 0.936, 16.93], [2.038, 9.987, 13.935], [7.498, 8.53, 19.236], [6.953, 1.629, 14.238]]}, "run_times": ["melt and quench of 2 cells with the learned potential PET-MAD, 64 runs (168 atoms): 2,081 to 5,471 s each on 4 vCPUs (AMD EPYC, Intel Xeon).", "r²SCAN relaxation, 127 runs (168 atoms): 105 to 749 s each on 16 vCPUs (AMD EPYC, Intel Xeon).", "HSE06 single point, 4 runs (168 atoms): 431 to 1,491 s each on 16 vCPUs (AMD EPYC, Intel Xeon)."]}